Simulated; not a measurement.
{"formula": "ScBi2", "space_group": "I4/mmm", "property": "one free layer's structure and bands, and the energy to peel it off the crystal", "method": {"name": "r²SCAN+rVV10", "program": "dft", "known_error": "In our tests its exfoliation energies lay within the wide scatter of measurements for three crystals and 35% under the one measurement for a fourth, and of gapless layers only graphene has been compared, whose work function it put 0.3 eV too low."}, "notes": ["The layer's values leave out spin–orbit coupling.", "The layer was relaxed with about 14 Å of vacuum between its images, keeping its symmetry, and wasn't tested for distortions or unstable vibrations. Its cell is converged to about 0.3% by its stress, with any steps made between relaxations in fixed cells.", "The space group and the ground state are the bulk crystal's, as are the sizes of the errors in the later notes, though their warnings about the method hold for the layer too."], "caution": "Some of these results are doubtful; see the notes after them.", "values": {"exfoliation_energy_meV_per_Å2": 38.9, "exfoliation_energy_meV_per_atom": 196, "layer_band_gap_eV": 0.0, "layer_states_at_fermi_level_per_eV_per_atom": 0.59, "layer_work_function_eV": 3.7, "layer_magnetic_order": "none", "layer_thickness_between_outermost_nuclei_Å": 2.96, "layer_strain_when_freed_percent": 0.4, "layer_spacing_in_the_crystal_Å": 5.52, "shortest_contact_between_layers_Å": 3.68}, "structure": {"free_layer": {"layer_group_in_its_standard_setting": "p4/mmm", "cell": {"a": 3.897, "b": 3.897, "gamma": 90.0}, "columns": ["element", "x", "y", "height_Å"], "atoms": [["Sc", 0.0, 0.0, 0.0], ["Bi", 0.5, 0.5, -1.481], ["Bi", 0.5, 0.5, 1.481]], "relaxed_in": "r²SCAN+rVV10"}, "bulk_crystal": {"cell": {"a": 3.882, "c": 11.04}, "sites": [["Sc", "2a", 0, 0, 0], ["Bi", "4e", 0, 0, 0.3608]], "relaxed_in": "r²SCAN+rVV10", "starting_structure": "a calculated one from the Alexandria database"}}, "ground_state": {"method": "r²SCAN+rVV10", "program": "dft", "energy_above_hull_meV_per_atom": 134, "magnetic_order": "none"}, "notes_on_the_results": {"notes": ["The shortest contact between the crystal's layers is Bi–Bi, which may be partly a chemical bond, unlike those in the van der Waals crystals of our tests."]}, "run_times": {"this_property": ["r²SCAN+rVV10 single point, 5 runs (3 atoms): from 10 s (196 k-points, cell with vacuum) to 45 s (196 k-points, spin-polarised, cell with vacuum) on 4 vCPUs (Intel Xeon), summing to 2.0 min.", "r²SCAN+rVV10 single point (3 atoms, 2,352 k-points): 29 s on 16 vCPUs (Intel Xeon).", "r²SCAN+rVV10 relaxation in a fixed cell, 3 runs (3 atoms, 196 k-points, cell with vacuum): from 15 s (4 steps) to 33 s (5 steps) on 4 vCPUs (Intel Xeon), summing to 64 s.", "r²SCAN+rVV10 single point with band energies (3 atoms, 196 k-points, bands at 111 k-points, cell with vacuum): 12 s on 4 vCPUs (Intel Xeon).", "Together these used 21 vCPU-minutes."]}}